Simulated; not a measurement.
{"formula": "Na2PbHgCl6", "space_group": "R3", "property": "refractive index and optical absorption", "method": {"name": "r²SCAN+rVV10 by independent particles, moved to HSE06's gap, without excitons, local fields, phonons or spin–orbit coupling", "program": "dft", "known_error": "In our tests on 54 crystals with direct gaps over 1.2 eV, it missed the refractive index measured below the gap by 3% on average, while Abbe numbers were about a quarter too high, and absorption near the edge was often only half the measured."}, "notes": ["If p, d or f levels of Pb and Hg form a band edge, spin–orbit coupling mixes them, which can brighten a weak or forbidden transition, though not one that parity forbids.", "The onsets share the error of HSE06's gap. In our tests on 150 semiconductors to which it gave 1 to 4 eV, HSE06 missed the measured gap by 0.3 eV on average, and was up to about 1 eV too narrow in ionic ones.", "In our tests on five halides of Tl or Pb, HSE06's gap with the coupling was 0.4 to 1.0 eV narrower than the measured one.", "Coordinates of k are in the reciprocal axes of the conventional cell.", "The remaining notes are on the crystal's structure and ground state.", "Without spin–orbit coupling, the gap in r²SCAN+rVV10 of a halide of Tl or Pb is typically about 10% too narrow.", "With spin–orbit coupling a gap in r²SCAN+rVV10 is usually too narrow, so it needn't be nearer the real one than the gap without."], "caution": "Some of these results are doubtful; see the notes after them.", "structure": {"cell": {"a": 6.968, "c": 18.745}, "sites": [["Na", "3a", 0, 0, 0], ["Na", "3a", 0, 0, 0.4965], ["Pb", "3a", 0, 0, 0.1998], ["Hg", "3a", 0, 0, 0.6969], ["Cl", "9b", 0.0144, 0.7112, 0.5991], ["Cl", "9b", 0.0215, 0.345, 0.7614]], "relaxed_in": "r²SCAN+rVV10", "starting_structure": "a calculated one from the Alexandria database"}, "values": {"refractive_index_at_long_wavelengths": 1.89, "electronic_permittivity": 3.59, "refractive_index_at_589_nm": 1.96, "refractive_index_at_589_nm_by_polarisation": {"across c": 1.96, "along c": 1.95}, "birefringence_at_long_wavelengths": 0.017, "birefringence_at_589_nm": 0.017, "abbe_number": 18, "onset_of_direct_absorption_at_1_per_μm_eV": 3.81, "onset_above_band_gap_eV": 0.39, "onset_of_direct_absorption_at_10_per_μm_eV": 3.81, "direct_absorption_at_589_nm_per_μm": 0, "efficiency_of_an_ideal_solar_cell_0.5_μm_thick_by_direct_absorption_percent": 0.2}, "ground_state": {"method": "r²SCAN+rVV10", "program": "dft", "energy_above_hull_meV_per_atom": 44, "magnetic_order": "none"}, "notes_on_the_results": {"notes": ["Every transition is moved up by 0.72 eV, which makes the least direct gap 3.81 eV, as in HSE06. The band gap in HSE06 is 3.43 eV, and without phonons nothing is absorbed between the two.", "The transition across r²SCAN+rVV10's least direct gap, at a point near k = (0.5, −0.16, 0.87), is weak: its Kane energy 2|p|²/m is 0.60 eV, as a mean over polarisations (0.81 across c and 0.17 along c). The first transition at that point whose mean Kane energy is 1 eV or more lies 2.01 eV higher. But absorption is strong just above that gap, so the transition across the least direct gap doesn't describe the edge.", "Up to 11 eV, the mean ε₂, smoothed by 0.1 eV, has peaks of 2.9 at 5.0 eV and 4.7 at 6.4 eV.", "Spin–orbit coupling, which is left out, narrows the least direct gap by 0.14 eV, and may move the onsets by as much."]}, "run_times": {"this_property": ["HSE06 single point with band energies (10 atoms, 50 k-points, bands at 3 k-points): 30 s on 16 vCPUs (Intel Xeon).", "r²SCAN+rVV10 single point with independent-particle optics (10 atoms, 4×4×4 k-mesh, 95 bands, k·p interpolation between the k-points): 54 s on 4 vCPUs (Intel Xeon).", "r²SCAN+rVV10 single point with independent-particle optics (10 atoms, 4×4×4 k-mesh, 1 k-point for the optics, 21 empty bands): 57 s on 4 vCPUs (Intel Xeon).", "Together these used 15 vCPU-minutes."]}}